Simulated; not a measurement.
{"formula": "Hf6PtAl2", "space_group": "P-62m", "property": "surface energy and work function", "of": {"face": "(1 0 -1 0)", "terminations": ["Hf, with Al at 0.46 Å, Hf at 0.90 Å and Hf at 2.29 Å beneath it as cut", "Hf2Pt, with Hf at 1.83 Å beneath it as cut"]}, "method": {"name": "r²SCAN on a slab", "program": "dft", "known_error": "In our r²SCAN tests, work functions were 0.2 eV too low on average and up to 0.7 (37 faces of 16 crystals), and five elements' mean surface energies within 21% of measurement; compounds' are untested."}, "notes": ["The surface stress is rough: in our test on one face of a metal, it went from 0.8 to 1.9 N/m with the mesh and the thickness.", "The slab's two sides differ, so its energy and stress are their means, and any pair of numbers is in the order of the terminations.", "The slab is bare and stoichiometric. A learned potential (PET-OMat) chose its cut and starting positions, from which r²SCAN relaxed it, with its middle held. A reconstruction may have been missed, and no other thickness was tried.", "The values leave out spin–orbit coupling."], "values": {"mean_surface_energy_J_per_m2": 2.04, "work_function_eV": [3.77, 4.29], "mean_tensile_surface_stress_averaged_over_directions_N_per_m": 3.0, "outer_atoms_move_out_from_slab_middle_A": [{"Hf": -0.11}, {"Hf": -0.1, "Pt": 0.05}]}, "structure": {"cell": {"a": 7.919, "c": 3.34}, "sites": [["Hf", "3f", 0.3988, 0, 0], ["Hf", "3g", 0.7331, 0, 0.5], ["Pt", "1a", 0, 0, 0], ["Al", "2d", "1/3", "2/3", 0.5]], "relaxed_in": "r²SCAN", "starting_structure": "a calculated one from the Materials Project", "slab": {"atoms": 18, "thickness_A": 13.7, "surface_cell": {"a": 3.34, "b": 7.92, "gamma": 90.0}}}, "ground_state": {"method": "r²SCAN", "program": "dft", "energy_above_hull_meV_per_atom": 0, "magnetic_order": "none"}, "notes_on_the_results": {"notes": ["The cut breaks 15.1 Hf–Hf (3.25 Å), 11.3 Hf–Al (2.94 Å) and 11.3 Hf–Pt (2.69 to 3.16 Å) bonds per nm², for the two new faces together.", "Another cut of this face gives 2.09 J/m², as the mean of its two sides."]}, "run_times": {"this_property": ["The learned potential PET-OMat, first guess at the structure, which DFT may not use (9 atoms): 10 s on 4 vCPUs (AMD EPYC).", "The learned potential PET-OMat, screening and relaxations of candidate slabs, 4 runs (at most 112 atoms): from 33 s (1 face) to 3.0 min (8 faces) on 16 vCPUs, summing to 5.4 min.", "r²SCAN relaxation in a fixed cell, 2 runs (cell with vacuum, 5 steps): 2.2 min (36 atoms, 25 k-points) and 4.7 min (18 atoms, 55 k-points) on 4 vCPUs (Intel Xeon).", "r²SCAN relaxation in a fixed cell, 2 runs (33 k-points, cell with vacuum, 6 steps): 43 s (27 atoms) and 1.8 min (36 atoms) on 16 vCPUs (AMD EPYC).", "r²SCAN single point, 3 runs: from 48 s (9 atoms, 980 k-points) to 1.7 min (18 atoms, 119 k-points, cell with vacuum) on 4 vCPUs, summing to 3.7 min.", "r²SCAN single point, 3 runs: from 80 s (36 atoms, 68 k-points, cell with vacuum) to 2.8 min (27 atoms, 68 k-points, cell with vacuum) on 16 vCPUs, summing to 5.5 min.", "r²SCAN single point, 3 runs: from 1.8 min (9 atoms, 1,156 k-points) to 3.1 min (27 atoms, 68 k-points, cell with vacuum) on 4 vCPUs, summing to 7.5 min.", "r²SCAN relaxation in a fixed cell (27 atoms, 33 k-points, cell with vacuum, 5 steps): 3.9 min on 4 vCPUs (Intel Xeon Platinum 8175M).", "Together these used 5.1 vCPU-hours.", "These runs were for 5 cuts of its faces together."]}}